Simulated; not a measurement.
{"formula": "CsTlRu2O8", "space_group": "C2/m", "property": "band gap", "method": {"name": "HSE06, without phonons or spin–orbit coupling", "program": "dft", "known_error": "In our one test on a magnet of a 4d or 5d metal HSE06's gap was about 2 eV wider than the measured one, and in 44 magnetic insulators of 3d metals it missed by 0.7 eV on average."}, "notes": ["Whether the gap is direct is judged in the zone of the magnetic cell, which is twice as large as the crystal's primitive cell and folds its bands.", "Spin–orbit coupling, which is left out, may narrow or close this gap.", "In our tests on 202 insulators with thallium, it took 0.15 eV off the gap in the median, and up to 1.0.", "HSE06 with spin–orbit coupling isn't set up here for magnets.", "An atomic sphere holds only a third to three quarters of a 4d or 5d ion's spin.", "The remaining notes are on the crystal's structure and ground state.", "Without a U, r²SCAN can turn an insulating oxide or halide with moments into a metal.", "The magnetic orders were compared without spin–orbit coupling, which is strong on Ru, and can change which is lowest.", "r²SCAN can give a metal moments that are too large, or that the real one lacks, and can choose the wrong order."], "caution": "Some of these results are doubtful; see the notes after them.", "values": {"band_gap_eV": 0.79, "gap_type": "direct", "least_direct_gap_eV": 0.79, "band_gap_with_spin_orbit_eV": null, "sizes_of_the_largest_moments_within_atomic_spheres_μB": {"Ru": 0.38, "O": 0.1}}, "structure": {"cell": {"a": 8.179, "b": 6.262, "c": 9.295, "beta": 94.15}, "sites": [["Cs", "2a", 0, 0, 0], ["Tl", "2c", 0, 0, 0.5], ["Ru", "4i", 0.4522, 0, 0.7298], ["O", "4i", 0.3326, 0, 0.569], ["O", "4i", 0.3477, 0, 0.8841], ["O", "8j", 0.0678, 0.2684, 0.7312]], "relaxed_in": "r²SCAN", "starting_structure": "a calculated one from the Alexandria database"}, "ground_state": {"method": "r²SCAN", "program": "dft", "energy_above_hull_meV_per_atom": 69, "band_gap_eV": 0.0, "band_gap_with_spin_orbit_eV": 0.0, "magnetic_order": "antiferromagnetic", "kind_of_order_is_decided_in_this_method": false}, "notes_on_the_results": {"notes": ["HSE06 can hold up moments and open a false gap in a compound of a 4d or 5d metal that is really a metal, as many ruthenates and molybdates are.", "The structure was relaxed as a metal's, since r²SCAN leaves it no gap.", "The remaining notes are on the crystal's structure and ground state.", "The magnetic order is undecided, since the lowest states are too close to rank with confidence."]}, "run_times": {"this_property": ["HSE06 single point with band energies, 3 runs (24 atoms, 36 k-points, spin-polarised): from 92 s to 2.5 min (both of those: bands at 7 k-points) on 32 vCPUs (Intel Xeon), summing to 6.0 min.", "PBEsol+U single point, 4 runs (24 atoms, 9 k-points, spin-polarised): 17 to 68 s each on 4 vCPUs (Intel Xeon), summing to 2.2 min.", "PBEsol+U search for the lowest filling of the orbitals (24 atoms, 9 k-points, spin-polarised, light settings): 2.6 min on 4 vCPUs (Intel Xeon).", "Together these used 3.5 vCPU-hours."]}}